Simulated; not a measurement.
{"formula": "WMn5", "space_group": "F-43m", "property": "a calculation that gave no result", "of": {"calculation": "magnetocrystalline anisotropy", "settings": {"functional": "r2SCAN", "self-consistent": false}}, "method": {"name": "magnetocrystalline anisotropy, for the crystal as relaxed in r²SCAN", "program": "dft"}, "notes": ["The remaining notes are on the crystal's structure and ground state.", "r²SCAN can give a metal moments that are too large, or that the real one lacks, and can choose the wrong order.", "r²SCAN's large moments on Mn made several metals' volumes over 5% too large in our tests."], "caution": "The crystal's structure or ground state is in some doubt; see the notes after the results.", "structure": {"cell": {"a": 6.747}, "sites": [["W", "4a", 0, 0, 0], ["Mn", "4c", 0.25, 0.25, 0.25], ["Mn", "16e", 0.6234, 0.6234, 0.6234]], "relaxed_in": "r²SCAN", "starting_structure": "a calculated one from the Alexandria database"}, "ground_state": {"method": "r²SCAN", "program": "dft", "energy_above_hull_meV_per_atom": 147, "magnetic_order": "antiferromagnetic"}, "notes_on_the_results": {"notes": ["The anisotropy is not settled, since the spins' response to spin–orbit coupling comes out unstable. An unstable response may be the method's fault, or the calculated collinear order may be no minimum.", "The remaining notes are on the crystal's structure and ground state.", "In its magnetic order, a distortion strains the crystal by up to 1.3% and shifts atoms by up to 0.04 Å, which is averaged out in the structure that is given."]}, "run_times": {"this_calculation": ["r²SCAN single point with force-theorem magnetic anisotropy, stopped by an error, 3 runs (12 atoms, 256 k-points, spin-polarised): 30 to 86 s each on 16 vCPUs, summing to 2.7 min."]}}